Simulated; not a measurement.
{"formula": "RbThSe2Cl", "space_group": "P2_1/m", "property": "electric field gradients and quadrupole couplings", "method": {"name": "r²SCAN+rVV10", "program": "dft", "known_error": "In our tests on 74 crystals, 83 quadrupole couplings of various elements lay typically 10% from the measured ones, and within 25% four times in five, though small ones can be far off."}, "notes": ["The gradients are for atoms at rest. Vzz is the tensor's principal value of largest size. A coupling is the size of eQVzz/h, for the isotope's tabulated quadrupole moment Q (Stone, IAEA, INDC(NDS)-0833, 2021). A site's number counts its element's sites in the structure's order.", "Spin–orbit coupling is left out, which can move the gradients at and beside Th. In our tests it moved some heavy elements' by next to nothing, and Bi's in Bi₂Se₃ by over half.", "We haven't compared a gradient at Th with measurement, so the known error doesn't cover it.", "The remaining notes are on the crystal's structure and ground state.", "The gap in r²SCAN+rVV10 is typically 20 to 30% too narrow, by our tests."], "values": {"sites": {"Rb": {"Vzz_1e21_V_per_m2": -1.6, "asymmetry": 0.04, "isotope": "87Rb", "quadrupole_coupling_size_MHz": 5.16, "highest_NQR_line_MHz": 2.58}, "Th": {"Vzz_1e21_V_per_m2": 11.1, "asymmetry": 0.39, "isotope": "229Th", "quadrupole_coupling_size_MHz": 833, "highest_NQR_line_MHz": 243}, "Se1": {"Vzz_1e21_V_per_m2": 1.17, "asymmetry": 0.55}, "Se2": {"Vzz_1e21_V_per_m2": -1.69, "asymmetry": 0.25}, "Cl": {"Vzz_1e21_V_per_m2": 3.14, "asymmetry": 0.03, "Vzz_axis": "towards a neighbouring Th", "isotope": "35Cl", "quadrupole_coupling_size_MHz": 6.2, "highest_NQR_line_MHz": 3.1}}}, "structure": {"cell": {"a": 9.144, "b": 4.304, "c": 9.198, "beta": 104.45}, "sites": [["Rb", "2e", 0.2429, 0.25, 0.3134], ["Th", "2e", 0.3318, 0.25, 0.8227], ["Se", "2e", 0.6461, 0.25, 0.375], ["Se", "2e", 0.6612, 0.25, 0.9538], ["Cl", "2e", 0.0296, 0.25, 0.7656]], "relaxed_in": "r²SCAN+rVV10", "starting_structure": "a calculated one from the Alexandria database"}, "ground_state": {"method": "r²SCAN+rVV10", "program": "dft", "energy_above_hull_meV_per_atom": 62, "magnetic_order": "none"}, "notes_on_the_results": {"notes": ["By Löwdin's projections, Cl's p orbital along the axis of Vzz holds 1.77 electrons, and the two across it 1.87 each on average. These counts move charge from anions to cations, so they compare only between sites with like neighbours, and to about 0.03 electron. In our tests an imbalance of under 0.2 electron followed the gradient poorly."]}, "run_times": {"this_property": ["r²SCAN+rVV10 single point with electric field gradients (10 atoms, 112 k-points): 9 s on 16 vCPUs (Intel Xeon).", "r²SCAN+rVV10 single point (10 atoms, 112 k-points): 10 s on 16 vCPUs (AMD EPYC).", "Together these used 5.1 vCPU-minutes."]}}